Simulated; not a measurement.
{"formula": "Na2ZnSiO4", "space_group": "Pc", "property": "Raman spectrum", "method": {"name": "harmonic modes at Γ, from force constants, Born charges and Raman tensors by perturbation theory in r²SCAN, with Placzek's formula for a powder's areas at 532 nm and 300 K, off resonance", "program": "The DFT code, with our own scripts for the modes, their symmetries and their areas", "known_error": "In our tests on 40 insulators, half of 110 measured Raman lines were met within 1.4%, and nine in ten within 7%; the line of largest area was the one that is measured strongest in 8 of 10 crystals (whose spectra we took from memory), and no efficiency was set against a measured one."}, "notes": ["Strongest means of largest area. Widths aren't calculated, and a narrow line may stand taller.", "Only a few kinds of bond are examined in naming a mode's motion, so it may also stretch others.", "Stability away from Γ wasn't calculated.", "The remaining notes are on the crystal's structure and ground state.", "The gap in r²SCAN is typically 20 to 30% too narrow, by our tests."], "caution": "Some of these results are doubtful; see the notes after them.", "structure": {"cell": {"a": 5.234, "b": 5.447, "c": 8.751, "beta": 126.93}, "sites": [["Na", "2a", 0, 0.1836, 0], ["Na", "2a", 0.2597, 0.3223, 0.7552], ["Zn", "2a", 0.496, 0.188, 0.5058], ["Si", "2a", 0.7392, 0.3128, 0.2532], ["O", "2a", 0.0711, 0.2092, 0.4471], ["O", "2a", 0.4563, 0.2896, 0.28], ["O", "2a", 0.6291, 0.1584, 0.0613], ["O", "2a", 0.7904, 0.3976, 0.7258]], "relaxed_in": "r²SCAN", "starting_structure": "a measured one from the Crystallography Open Database"}, "values": {"lines_allowed_by_symmetry": 45, "strongest_line_cm-1": 394, "strongest_line_percent_of_area": 34, "strongest_line_efficiency_1e-9_per_cm_per_sr": 24, "total_efficiency_1e-9_per_cm_per_sr": 71, "lines": [{"frequency_cm-1": 100, "symmetry": "A″", "area_percent_of_strongest": "<1", "kinetic_energy_and_motion": "Zn 47%, O 30%, Na 19%"}, {"frequency_cm-1": 105, "symmetry": "A′", "area_percent_of_strongest": 7, "kinetic_energy_and_motion": "Zn 39%, Na 31%, O 27%"}, {"frequency_cm-1": 121, "symmetry": "A″", "area_percent_of_strongest": "<1", "kinetic_energy_and_motion": "O 44%, Na 31%, Zn 16%"}, {"frequency_cm-1": 148, "symmetry": "A″", "area_percent_of_strongest": 1, "kinetic_energy_and_motion": "Zn 38%, Na 36%, O 21%"}, {"frequency_cm-1": 153, "symmetry": "A′", "area_percent_of_strongest": 16, "kinetic_energy_and_motion": "Na 44%, O 32%, Zn 21%"}, {"frequency_cm-1": 165, "symmetry": "A″", "area_percent_of_strongest": "<1", "kinetic_energy_and_motion": "Na 63%, Zn 26%"}, {"frequency_cm-1": 173, "symmetry": "A″", "area_percent_of_strongest": 6, "kinetic_energy_and_motion": "O 47%, Na 31%, Zn 20%"}, {"frequency_cm-1": 174, "symmetry": "A′", "area_percent_of_strongest": 6, "kinetic_energy_and_motion": "Na 33%, O 30%, Zn 25%"}, {"frequency_cm-1": 184, "symmetry": "A″", "area_percent_of_strongest": 1, "kinetic_energy_and_motion": "Na 63%, O 22%"}, {"frequency_cm-1": 185, "symmetry": "A′", "area_percent_of_strongest": 3, "kinetic_energy_and_motion": "Na 54%, Zn 31%"}, {"frequency_cm-1": 194, "symmetry": "A′", "area_percent_of_strongest": "<1", "kinetic_energy_and_motion": "Na 76%"}, {"frequency_cm-1": 201, "symmetry": "A″", "area_percent_of_strongest": "<1", "kinetic_energy_and_motion": "Na 54%, Zn 27%, O 18%"}, {"frequency_cm-1": 209, "symmetry": "A′", "area_percent_of_strongest": 1, "kinetic_energy_and_motion": "Na 79%, Zn 15%"}, {"frequency_cm-1": 215, "symmetry": "A″", "area_percent_of_strongest": "<1", "kinetic_energy_and_motion": "Na 74%"}, {"frequency_cm-1": 226, "symmetry": "A′", "area_percent_of_strongest": 3, "kinetic_energy_and_motion": "Na 59%, O 26%"}, {"frequency_cm-1": 250, "symmetry": "A′", "area_percent_of_strongest": 1, "kinetic_energy_and_motion": "Na 45%, O 37%"}, {"frequency_cm-1": 253, "symmetry": "A″", "area_percent_of_strongest": "<1", "kinetic_energy_and_motion": "Na 49%, O 37%"}, {"frequency_cm-1": 255, "symmetry": "A′", "area_percent_of_strongest": 1, "kinetic_energy_and_motion": "Na 44%, O 37%, Zn 16%"}, {"frequency_cm-1": 264, "symmetry": "A″", "area_percent_of_strongest": 2, "kinetic_energy_and_motion": "Na 59%, O 29%"}, {"frequency_cm-1": 266, "symmetry": "A′", "area_percent_of_strongest": 1, "kinetic_energy_and_motion": "O 40%, Na 35%"}, {"frequency_cm-1": 289, "symmetry": "A″", "area_percent_of_strongest": "<1", "kinetic_energy_and_motion": "Na 54%, O 25%, Zn 16%"}, {"frequency_cm-1": 300, "symmetry": "A″", "area_percent_of_strongest": 1, "kinetic_energy_and_motion": "O 48%, Zn 18%, Na 18%"}, {"frequency_cm-1": 309, "symmetry": "A′", "area_percent_of_strongest": 4, "kinetic_energy_and_motion": "O 50%, Na 27%"}, {"frequency_cm-1": 333, "symmetry": "A′", "area_percent_of_strongest": 2, "kinetic_energy_and_motion": "O 64%, Na 21%"}, {"frequency_cm-1": 335, "symmetry": "A″", "area_percent_of_strongest": "<1", "kinetic_energy_and_motion": "O 69%"}, {"frequency_cm-1": 357, "symmetry": "A′", "area_percent_of_strongest": 4, "kinetic_energy_and_motion": "O 83%; bends SiO₄ groups"}, {"frequency_cm-1": 365, "symmetry": "A″", "area_percent_of_strongest": "<1", "kinetic_energy_and_motion": "O 76%"}, {"frequency_cm-1": 384, "symmetry": "A″", "area_percent_of_strongest": "<1", "kinetic_energy_and_motion": "O 90%; bends SiO₄ groups"}, {"frequency_cm-1": 394, "symmetry": "A′", "area_percent_of_strongest": 100, "kinetic_energy_and_motion": "O 97%; turns SiO₄ groups"}, {"frequency_cm-1": 464, "symmetry": "A″", "area_percent_of_strongest": "<1", "kinetic_energy_and_motion": "O 87%; bends SiO₄ groups"}, {"frequency_cm-1": 467, "symmetry": "A′", "area_percent_of_strongest": 1, "kinetic_energy_and_motion": "O 91%; bends SiO₄ groups"}, {"frequency_cm-1": 510, "symmetry": "A′", "area_percent_of_strongest": 9, "kinetic_energy_and_motion": "O 72%, Si 22%; bends SiO₄ groups"}, {"frequency_cm-1": 512, "symmetry": "A″", "area_percent_of_strongest": 3, "kinetic_energy_and_motion": "O 72%, Si 22%; bends SiO₄ groups"}, {"frequency_cm-1": 540, "symmetry": "A′", "area_percent_of_strongest": 2, "kinetic_energy_and_motion": "O 72%, Si 25%; bends SiO₄ groups"}, {"frequency_cm-1": 544, "symmetry": "A″", "area_percent_of_strongest": "<1", "kinetic_energy_and_motion": "O 74%, Si 25%; bends SiO₄ groups"}, {"frequency_cm-1": 556, "symmetry": "A′", "area_percent_of_strongest": "<1", "kinetic_energy_and_motion": "O 75%, Si 21%; bends SiO₄ groups"}, {"frequency_cm-1": 583, "symmetry": "A″", "area_percent_of_strongest": "<1", "kinetic_energy_and_motion": "O 83%; bends SiO₄ groups"}, {"frequency_cm-1": 847, "symmetry": "A″", "area_percent_of_strongest": "<1", "kinetic_energy_and_motion": "O 98%; stretches Si–O symmetrically"}, {"frequency_cm-1": 851, "symmetry": "A′", "area_percent_of_strongest": 76, "kinetic_energy_and_motion": "O 98%; stretches Si–O symmetrically"}, {"frequency_cm-1": 872, "symmetry": "A′", "area_percent_of_strongest": 5, "kinetic_energy_and_motion": "O 58%, Si 42%; stretches Si–O antisymmetrically"}, {"frequency_cm-1": 885, "symmetry": "A″", "area_percent_of_strongest": 5, "kinetic_energy_and_motion": "O 58%, Si 42%; stretches Si–O antisymmetrically"}, {"frequency_cm-1": 887, "symmetry": "A′", "area_percent_of_strongest": 11, "kinetic_energy_and_motion": "O 61%, Si 39%; stretches Si–O antisymmetrically"}, {"frequency_cm-1": 894, "symmetry": "A′", "area_percent_of_strongest": 6, "kinetic_energy_and_motion": "O 59%, Si 41%; stretches Si–O antisymmetrically"}, {"frequency_cm-1": 902, "symmetry": "A″", "area_percent_of_strongest": 1, "kinetic_energy_and_motion": "O 58%, Si 42%; stretches Si–O antisymmetrically"}, {"frequency_cm-1": 959, "symmetry": "A″", "area_percent_of_strongest": 5, "kinetic_energy_and_motion": "O 60%, Si 40%; stretches Si–O antisymmetrically"}], "optical_modes_by_where_symmetry_allows_them": {"Raman and infrared": "22A′ + 23A″"}, "mean_electronic_permittivity": 2.63}, "ground_state": {"method": "r²SCAN", "program": "dft", "energy_above_hull_meV_per_atom": 0, "magnetic_order": "none"}, "notes_on_the_results": {"notes": ["The line at 851 cm⁻¹ is 76% as strong as the strongest, so the calculation's error could make them change places.", "In the vibration at 394 cm⁻¹, with the largest move of an atom taken as 0.1 Å, the first-order changes of length include +0.04 to +0.08 Å for Zn–O (1.94 to 1.97 Å long, and changing most at 1.96) and −0.10 to +0.02 Å for Na–O (2.24 to 2.35 Å long, and changing most at 2.24).", "For the three strongest lines, the sites with at least 15% of the kinetic energy are: O1 (30%), O4 (24%), O2 (23%) and O3 (19%) in the A′ line at 394 cm⁻¹; O4 (34%), O3 (32%), O1 (16%) and O2 (16%) in the A′ line at 851 cm⁻¹; Na2 (24%), Zn (21%) and Na1 (20%) in the A′ line at 153 cm⁻¹. An element's sites are numbered in the structure's order.", "Polar modes are given at their transverse frequencies, with only the Raman area that is scattered within about 15 cm⁻¹ of those. Their longitudinal and oblique waves scatter at other frequencies, up to 988 cm⁻¹, and are left out of the lines, the total and the shares."]}, "run_times": {"this_property": ["r²SCAN DFPT Γ-point phonons, permittivity and Born charges with their ground state (16 atoms, 54 k-points, further k-points of its own for the field's response): 25 s on 16 vCPUs (AMD EPYC).", "r²SCAN DFPT Raman tensors and χ⁽²⁾ with their ground state (16 atoms, 3×3×3 k-mesh, 75-point k-mesh for the density and further k-points of its own for the field's response): 95 s on 16 vCPUs (Intel Xeon).", "Together these used 32 vCPU-minutes."]}}